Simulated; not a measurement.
{"formula": "SrCa3Sn2", "space_group": "Pmc2_1", "property": "Mössbauer parameters", "of": {"nucleus": "119Sn"}, "method": {"name": "r²SCAN", "program": "dft", "known_error": "In our tests its isomer shifts missed 27 measured ones by 0.12 mm/s on average, and its splittings were typically a quarter off, and too large for tin(II)."}, "notes": ["The parameters are for atoms at rest. Velocities are for the γ ray of 23.87 keV. The splitting has the sign of eQVzz, for the excited level's tabulated quadrupole moment Q of −132 mb (Stone, IAEA, INDC(NDS)-0833, 2021). A site's number counts its element's sites in the structure's order.", "The isomer shift is against CaSnO₃ or SnO₂, from the density at the nucleus by a straight line that is fitted to the measured shifts of 27 sites. How well it ranks similar crystals hasn't been tested.", "Spin–orbit coupling is left out, which can move the gradients at and beside Sn. In our tests it moved some heavy elements' by next to nothing, and Bi's in Bi₂Se₃ by over half.", "Where the asymmetry is near 1, the signs and Vzz's axis say little."], "structure": {"cell": {"a": 5.112, "b": 9.569, "c": 8.234}, "sites": [["Sr", "2a", 0, 0.0662, 0], ["Ca", "2a", 0, 0.3252, 0.3697], ["Ca", "2b", 0.5, 0.1828, 0.6722], ["Ca", "2b", 0.5, 0.4293, 0.0441], ["Sn", "2a", 0, 0.3606, 0.7614], ["Sn", "2b", 0.5, 0.144, 0.2793]], "relaxed_in": "r²SCAN", "starting_structure": "a calculated one from the Alexandria database"}, "values": {"sites": {"Sn1": {"isomer_shift_mm_per_s": 1.82, "quadrupole_splitting_mm_per_s": -0.1, "Vzz_1e21_V_per_m2": 1.06, "asymmetry": 0.83, "Vzz_axis": "towards a neighbouring Sr"}, "Sn2": {"isomer_shift_mm_per_s": 1.79, "quadrupole_splitting_mm_per_s": 0.35, "Vzz_1e21_V_per_m2": -3.76, "asymmetry": 0.85, "Vzz_axis": "along a"}}, "mean_isomer_shift_mm_per_s": 1.8}, "ground_state": {"method": "r²SCAN", "program": "dft", "energy_above_hull_meV_per_atom": 6, "magnetic_order": "none"}, "notes_on_the_results": {"notes": ["By Löwdin's projections, Sn1's valence shell holds 1.44 s and 3.72 p electrons, of which the p orbital along the axis of Vzz holds 1.24 electrons, and the two across it 1.24 each on average; Sn2's valence shell holds 1.39 s and 3.66 p electrons, of which the p orbital along the axis of Vzz holds 1.23 electrons, and the two across it 1.22 each on average. These counts move charge from anions to cations, so they compare only between sites with like neighbours, and to about 0.03 electron. In our tests an imbalance of under 0.2 electron followed the gradient poorly. In a few test crystals an s electron was worth about +3.6 mm/s of shift, and a p electron −0.4.", "The remaining notes are on the crystal's structure and ground state.", "At its size, the gap in r²SCAN is typically 20 to 40% too narrow, by our tests, and can be under half the real one."]}, "run_times": {"this_property": ["r²SCAN single point with electric field gradients (12 atoms, 108 k-points): 38 s on 4 vCPUs (AMD EPYC).", "r²SCAN single point (12 atoms, 108 k-points): 48 s on 4 vCPUs (AMD EPYC).", "Together these used 5.7 vCPU-minutes."]}}